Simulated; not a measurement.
{"formula": "La6CoIr2Au", "space_group": "R3", "property": "Mössbauer parameters", "of": {"nucleus": "193Ir"}, "method": {"name": "r²SCAN", "program": "dft", "known_error": "These runs use's own PAW data, which differ from the ground state's."}, "notes": ["Spin–orbit coupling is left out, which can move the gradients at and beside Ir and Au. In our tests it moved some heavy elements' by next to nothing, and Bi's in Bi₂Se₃ by over half.", "The remaining notes are on the crystal's structure and ground state.", "r²SCAN puts the magnetic metals Cr, Fe and Co too low in energy beside many of their compounds, so one that has been made can seem unstable, most of all where that element is among its competing phases."], "structure": {"cell": {"a": 7.243, "c": 20.098}, "sites": [["La", "9b", 0.0037, 0.3483, 0], ["La", "9b", 0.0304, 0.6893, 0.1595], ["Co", "3a", 0, 0, 0.4141], ["Ir", "3a", 0, 0, 0.0745], ["Ir", "3a", 0, 0, 0.5837], ["Au", "3a", 0, 0, 0.9103]], "relaxed_in": "r²SCAN", "starting_structure": "a calculated one from the Alexandria database"}, "values": {"sites": {"Ir1": {"isomer_shift_mm_per_s": 3.58, "quadrupole_splitting_mm_per_s": -1.46, "Vzz_1e21_V_per_m2": -9.48, "asymmetry": 0, "Vzz_axis": "along c"}, "Ir2": {"isomer_shift_mm_per_s": 3.57, "quadrupole_splitting_mm_per_s": -0.44, "Vzz_1e21_V_per_m2": -2.88, "asymmetry": 0, "Vzz_axis": "along c"}}, "mean_isomer_shift_mm_per_s": 3.57}, "ground_state": {"method": "r²SCAN", "program": "dft", "energy_above_hull_meV_per_atom": 110, "magnetic_order": "none"}, "notes_on_the_results": {"notes": ["The parameters are for atoms at rest. Velocities are for the γ ray of 73 keV. The splitting has the sign of eQVzz, for the ground level's tabulated quadrupole moment Q of +751 mb (Stone, IAEA, INDC(NDS)-0833, 2021). A site's number counts its element's sites in the structure's order.", "By Löwdin's projections in the DFT code, Ir1's d orbitals hold 8.14 electrons, and dxy + dx²−y² − (dxz + dyz)/2 − dz² is 0.00, with z along the axis of Vzz; Ir2's d orbitals hold 8.12 electrons, and dxy + dx²−y² − (dxz + dyz)/2 − dz² is +0.05, with z along the axis of Vzz. These counts move charge from anions to cations, so they compare only between sites with like neighbours, and to about 0.03 electron. A positive imbalance makes Vzz more positive, but uneven p orbitals, which aren't counted, often outweigh it.", "The isomer shift is against Ir metal, from the density at the nucleus by a straight line that is fitted to the measured shifts of 7 sites. So few sites make the known error itself unsure, and five of them are complex ions, which we calculated in salts of our own choice."]}, "run_times": {"this_property": ["r²SCAN single point with electric field gradients (10 atoms, 1,600 k-points): 3.2 min on 16 vCPUs (Intel Xeon).", "r²SCAN single point with electric field gradients on a coarser k-mesh as a check (10 atoms, 9×9×9 k-mesh): 5.9 min on 4 vCPUs (Intel Xeon).", "r²SCAN single point (10 atoms, 7×7×7 k-mesh): 31 s on 16 vCPUs (AMD EPYC).", "Together these used 83 vCPU-minutes."]}}